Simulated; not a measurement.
{"formula": "Ca7Al10", "space_group": "R-3m", "property": "electric field gradients and quadrupole couplings", "method": {"name": "r²SCAN", "program": "dft", "known_error": "In our tests on 74 crystals, 83 quadrupole couplings of various elements lay typically 10% from the measured ones, and within 25% four times in five, though small ones can be far off."}, "notes": ["The gradients are for atoms at rest. Vzz is the tensor's principal value of largest size. A coupling is the size of eQVzz/h, for the isotope's tabulated quadrupole moment Q (Stone, IAEA, INDC(NDS)-0833, 2021). A site's number counts its element's sites in the structure's order."], "values": {"sites": {"Ca1": {"Vzz_1e21_V_per_m2": 0.96, "asymmetry": 0.0, "isotope": "43Ca", "quadrupole_coupling_size_MHz": 0.95, "highest_NQR_line_MHz": 0.204}, "Ca2": {"Vzz_1e21_V_per_m2": -1.63, "asymmetry": 0.0, "isotope": "43Ca", "quadrupole_coupling_size_MHz": 1.61, "highest_NQR_line_MHz": 0.345}, "Ca3": {"Vzz_1e21_V_per_m2": -0.31, "asymmetry": 0.0, "isotope": "43Ca", "quadrupole_coupling_size_MHz": 0.307, "highest_NQR_line_MHz": 0.066}, "Ca4": {"Vzz_1e21_V_per_m2": 0.75, "asymmetry": 0.0, "isotope": "43Ca", "quadrupole_coupling_size_MHz": 0.743, "highest_NQR_line_MHz": 0.159}, "Al1": {"Vzz_1e21_V_per_m2": -0.43, "asymmetry": 0.0, "Vzz_axis": "along c", "isotope": "27Al", "quadrupole_coupling_size_MHz": 1.52, "highest_NQR_line_MHz": 0.457}, "Al2": {"Vzz_1e21_V_per_m2": -0.83, "asymmetry": 0.0, "Vzz_axis": "along c", "isotope": "27Al", "quadrupole_coupling_size_MHz": 2.93, "highest_NQR_line_MHz": 0.88}, "Al3": {"Vzz_1e21_V_per_m2": 0.74, "asymmetry": 0.13, "Vzz_axis": "at 73° to its shortest bond (to Al)", "isotope": "27Al", "quadrupole_coupling_size_MHz": 2.64, "highest_NQR_line_MHz": 0.789}}}, "structure": {"cell": {"a": 5.592, "c": 45.931}, "sites": [["Ca", "3a", 0, 0, 0], ["Ca", "6c", 0, 0, 0.142], ["Ca", "6c", 0, 0, 0.3716], ["Ca", "6c", 0, 0, 0.4475], ["Al", "6c", 0, 0, 0.2101], ["Al", "6c", 0, 0, 0.3043], ["Al", "18h", 0.1632, 0.8368, 0.9241]], "relaxed_in": "r²SCAN", "starting_structure": "a guess, made by putting other elements into another crystal's structure, and relaxing or resizing it with learned potentials"}, "ground_state": {"method": "r²SCAN", "program": "dft", "energy_above_hull_meV_per_atom": 8, "magnetic_order": "none"}, "notes_on_the_results": {"notes": ["By Löwdin's projections, Al1's p orbital along the axis of Vzz holds 0.87 electrons, and the two across it 0.89 each on average; Al2's p orbital along the axis of Vzz holds 0.83 electrons, and the two across it 0.82 each on average; Al3's p orbital along the axis of Vzz holds 0.68 electrons, and the two across it 0.83 each on average. These counts move charge from anions to cations, so they compare only between sites with like neighbours, and to about 0.03 electron. In our tests an imbalance of under 0.2 electron followed the gradient poorly.", "At Ca1, Ca2, Ca3 and Ca4, a coarser mesh of k-points may change the gradient by up to a quarter, or by 0.04 × 10²¹ V/m² where it is small."]}, "run_times": {"this_property": ["r²SCAN single point with electric field gradients, 2 runs (17 atoms): 9 s (338 k-points) and 12 s (578 k-points) on 16 vCPUs (AMD EPYC).", "r²SCAN single point (17 atoms, 338 k-points): 14 s on 16 vCPUs (AMD EPYC).", "Together these used 9.3 vCPU-minutes."]}}